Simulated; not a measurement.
{"material": "amorphous SiO₂/largely crystalline HfO₂ with an oxide layer of 50% Sm and 50% Ti", "family": "dipole layers between amorphous silica and largely crystalline hafnia", "design": {"dopant": "Ti", "codopant": "Sm", "share": 50}, "added_cations_1e14_per_cm2": {"Sm": 3.63, "Ti": 3.63}, "method": "Learned potentials made this structure. NEP89 quenched the two films, and PET-MAD relaxed them, and then, with every mass set to 25 u, melted the middle of the stack at 5000 K, held it at 3200 K for 4.5 ps, cooled it to 1400 K in 9 ps and then to 100 K, and relaxed it. r²SCAN in our DFT code at 500 eV (PAW, Γ point, dipole correction) then relaxed it for up to 12 steps, towards 0.12 eV/Å. Atoms tagged 0 stayed where the potentials put them, and those tagged 2 moved as one body. The undoped stacks' and crystalline oxides' values were calculated beforehand in our DFT code, with the same PAW files. A threshold shift is the vacuum step of a blank, which is the same stack with a layer of HfO₂, less this stack's. The learned potential is poor for open 4f shells, so it melted Y in place of Sm, and only the DFT relaxation tells the two apart. There Sm is trivalent, with its 4f electrons held in the core, so their levels are left out of the gap.", "check_against_measurements": "This method missed its check: for six elements, differences between mean shifts were 0.32 V off, where 0.25 was allowed and predicting no change gives 0.44. That supports a large change's direction, and not its size. The other quantities are unchecked. No measured shift was compared for Sm. Measured with Ti alone, in other stacks: about +0.25 V for 1 nm of its oxide (Maeng et al., Applied Physics Letters 96, 082905, 2010).", "limits": "There is no silicon channel, gate metal or fixed charge, and the layer was put at the interface by hand. The potentials have no explicit long-range electrostatics. PET-MAD's energies favour large dipoles more than r²SCAN's do, so it probably exaggerates differences between layers. The slab's free faces can set its gap. The melt's height is fixed by an assumed volume for each oxide, which the added thickness mostly repeats.", "note": "This is one small glass. Its step scatters from glass to glass by 0.6 to 1.2 V, depending on the layer, so only the mean of many is a prediction. A state's shares are as our DFT code divides it among the atoms, and another division would give other shares.", "caution": "Some of these results are doubtful; see the notes after them.", "zero_of_the_shifts": "The blank only adds HfO₂ to HfO₂, which should shift nothing, yet its vacuum step lies 0.26 ± 0.05 V from that of the stack with no layer, for an unknown cause. So the zero of these shifts is unsure by about that much, and those from the blank were mostly more negative than the measured ones. This layer's mean shift is negative from the blank and positive from the stack with no layer, so the calculation doesn't show which way it moves a threshold.", "threshold_shift_of_all_cells_V": {"mean": -0.202, "standard_error": 0.065, "cells": 126, "mean_from_the_stack_with_no_layer": 0.062}, "r2SCAN": {"vacuum_step_hafnia_less_silica_eV": 0.456, "slab_gap_eV": 2.398, "highest_filled_state_shares": {"O": 0.95, "Si": 0.0, "Hf": 0.05, "Sm": 0.0, "Ti": 0.0}, "lowest_empty_state_shares": {"O": 0.47, "Si": 0.53, "Hf": 0.0, "Sm": 0.0, "Ti": 0.0}, "threshold_shift_V": -1.976, "largest_force_left_eV_per_angstrom": 0.084, "dopants": {"Sm": {"effective_coordination_number": 5.22, "oxygen_bond_angstrom": 2.332, "share_of_its_oxygens_on_Si": 0.29, "share_of_its_oxygens_on_Hf": 0.71}, "Ti": {"effective_coordination_number": 4.35, "oxygen_bond_angstrom": 1.868, "share_of_its_oxygens_on_Si": 0.41, "share_of_its_oxygens_on_Hf": 0.53}}, "Si_O_Si_bridges": 41, "oxygens_on_one_Si": 13, "O_O_bonds": 0}, "structure_from_the_learned_potentials": {"cell_angstrom": [10.5, 10.5, 29.0], "elements": "O Si O Si O O O Si O O Si Si O O Si Si O Si O Si O O O O O O Si O O Si Si O Si O O O O O O O O O Si O Si Si Si Si O O O O O O O O Si Si O O O O Si Si O O Si O O O O Si O O Hf O Hf O O O O O O O Hf Hf O Hf O O O O O O O O O O O Hf O Hf O O O Hf Hf O Hf O Hf O O O O Hf O O O O O Hf Hf Hf O Hf O Hf O O O O O Hf Hf O Hf Hf Hf O Hf O Hf O Sm Sm O O O O O Ti O O O Ti O O Ti Ti O Sm O Sm O O", "tags": "1001101011100111000101100011100111001000000110010111100010001011001111101211211111111112221221112222222121112221222121212221111122212112222111221111111111111111111111", "positions_angstrom": [[5.399, 0.515, 11.576], [8.084, 5.656, 6.442], [2.458, 1.23, 7.638], [6.891, 0.809, 15.36], [4.186, 6.354, 9.808], [4.621, 7.228, 5.347], [2.348, 2.982, 9.714], [8.967, 0.831, 7.026], [3.862, 7.114, 12.333], [6.726, 8.685, 10.714], [2.782, 3.294, 11.247], [7.81, 8.662, 6.643], [7.625, 8.585, 8.276], [8.485, 6.85, 10.495], [3.154, 6.376, 11.121], [6.437, 9.03, 9.216], [8.011, 5.58, 8.07], [2.859, 3.557, 5.609], [8.404, 7.239, 6.115], [8.58, 3.531, 15.455], [5.014, 1.647, 7.084], [6.261, 0.982, 13.859], [9.476, 2.605, 11.954], [6.356, 9.006, 6.011], [0.539, 3.223, 7.806], [4.599, 8.04, 7.81], [5.612, 2.041, 11.079], [8.953, 4.381, 10.14], [6.3, 6.439, 13.87], [5.016, 5.669, 5.761], [3.93, 6.607, 8.236], [5.454, 8.97, 13.498], [1.24, 7.386, 9.084], [2.678, 4.883, 11.498], [9.648, 1.973, 6.077], [4.716, 5.544, 7.339], [0.669, 0.534, 10.583], [10.43, 6.488, 8.794], [6.643, 5.344, 5.677], [5.637, 10.237, 8.6], [2.336, 6.854, 7.994], [2.965, 3.714, 7.22], [6.07, 1.26, 8.231], [7.023, 2.702, 11.429], [6.634, 4.865, 13.592], [10.417, 3.417, 6.288], [4.815, 8.59, 6.281], [8.36, 8.315, 11.163], [9.85, 0.458, 8.32], [9.215, 9.356, 10.267], [5.274, 4.023, 13.59], [1.833, 2.494, 12.267], [1.826, 7.16, 10.575], [3.967, 4.629, 5.014], [7.546, 1.38, 7.584], [0.984, 8.976, 8.886], [5.121, 0.042, 13.155], [3.644, 0.997, 6.496], [3.87, 9.921, 6.066], [9.304, 4.615, 6.057], [4.313, 2.885, 11.45], [1.226, 3.705, 5.305], [9.011, 5.816, 9.364], [8.345, 3.629, 11.473], [8.76, 9.914, 6.238], [3.258, 1.998, 5.249], [10.462, 10.079, 9.522], [3.585, 0.166, 13.552], [5.723, 2.149, 9.466], [7.322, 4.519, 15.022], [8.695, 8.501, 12.689], [2.073, 2.758, 8.172], [2.975, 2.636, 14.96], [3.269, 9.11, 22.164], [8.543, 3.844, 18.781], [8.452, 7.866, 20.324], [1.517, 7.996, 22.45], [0.439, 9.598, 15.751], [8.563, 10.471, 20.229], [3.326, 2.551, 18.306], [2.982, 5.19, 18.659], [8.581, 2.479, 20.308], [6.788, 2.666, 18.476], [9.901, 3.869, 14.65], [3.234, 1.214, 19.838], [3.455, 6.721, 19.905], [5.006, 2.532, 20.328], [10.268, 0.083, 23.553], [8.516, 4.18, 23.979], [5.015, 4.18, 23.986], [1.522, 7.446, 20.288], [8.519, 1.374, 23.928], [1.519, 9.434, 23.976], [5.114, 7.817, 20.356], [7.003, 7.778, 18.119], [0.122, 5.037, 18.769], [10.266, 9.11, 22.163], [8.516, 9.432, 23.979], [5.017, 6.623, 23.929], [3.268, 5.33, 23.555], [10.264, 1.333, 21.968], [3.269, 0.079, 23.555], [1.514, 6.624, 23.922], [8.454, 5.351, 20.081], [1.513, 1.376, 23.925], [10.319, 1.088, 19.749], [10.16, 6.64, 19.842], [10.286, 2.516, 18.283], [6.767, 0.081, 23.555], [3.27, 3.86, 22.164], [8.515, 2.745, 22.453], [7.105, 10.274, 18.286], [6.763, 3.861, 22.165], [3.269, 1.333, 21.973], [5.018, 9.431, 23.982], [1.544, 3.65, 18.311], [6.762, 6.584, 21.973], [3.472, 7.758, 18.183], [6.765, 9.112, 22.163], [1.514, 2.555, 20.289], [10.267, 6.582, 21.968], [8.516, 7.996, 22.452], [6.766, 5.329, 23.557], [1.177, 9.102, 17.546], [5.066, 5.309, 20.006], [9.383, 9.1, 14.557], [4.925, 7.508, 15.938], [3.192, 6.266, 16.745], [1.52, 4.182, 23.978], [3.268, 6.584, 21.971], [5.02, 1.374, 23.931], [1.64, 0.016, 19.45], [8.518, 6.621, 23.923], [5.068, 3.848, 18.614], [6.745, 6.548, 19.78], [10.268, 3.858, 22.164], [5.017, 7.993, 22.454], [1.519, 2.744, 22.451], [10.268, 5.33, 23.552], [1.798, 4.554, 16.526], [6.735, 1.096, 19.788], [8.874, 4.401, 16.839], [5.016, 2.743, 22.455], [6.766, 1.335, 21.971], [5.03, 9.44, 17.549], [7.023, 6.493, 16.318], [7.802, 4.791, 12.482], [9.976, 10.248, 18.189], [7.938, 2.068, 15.62], [4.857, 0.113, 19.468], [5.628, 0.587, 16.294], [0.349, 1.447, 12.142], [1.492, 7.259, 16.512], [4.647, 4.526, 16.614], [2.804, 10.098, 16.861], [3.943, 4.052, 14.929], [9.0, 7.284, 15.373], [7.89, 10.005, 15.331], [8.51, 9.215, 18.815], [4.739, 7.374, 13.972], [0.183, 0.311, 13.508], [0.017, 5.66, 15.92], [6.759, 5.168, 18.172], [2.157, 0.602, 14.994], [3.388, 5.866, 14.675], [9.965, 7.809, 18.254]]}, "structure_after_r2SCAN": {"cell_angstrom": [10.5, 10.5, 29.0], "elements": "O Si O Si O O O Si O O Si Si O O Si Si O Si O Si O O O O O O Si O O Si Si O Si O O O O O O O O O Si O Si Si Si Si O O O O O O O O Si Si O O O O Si Si O O Si O O O O Si O O Hf O Hf O O O O O O O Hf Hf O Hf O O O O O O O O O O O Hf O Hf O O O Hf Hf O Hf O Hf O O O O Hf O O O O O Hf Hf Hf O Hf O Hf O O O O O Hf Hf O Hf Hf Hf O Hf O Hf O Sm Sm O O O O O Ti O O O Ti O O Ti Ti O Sm O Sm O O", "tags": "1001101011100111000101100011100111001000000110010111100010001011001111101211211111111112221221112222222121112221222121212221111122212112222111221111111111111111111111", "positions_angstrom": [[5.529, 0.684, 11.52], [8.084, 5.656, 6.442], [2.458, 1.23, 7.638], [7.297, 1.167, 15.235], [4.21, 6.358, 9.8], [4.621, 7.228, 5.347], [2.426, 3.029, 9.709], [8.967, 0.831, 7.026], [3.982, 7.237, 12.294], [6.812, 8.781, 10.756], [2.915, 3.393, 11.24], [7.81, 8.662, 6.643], [7.625, 8.585, 8.276], [8.507, 6.924, 10.494], [3.224, 6.458, 11.143], [6.496, 9.085, 9.26], [8.011, 5.58, 8.07], [2.859, 3.557, 5.609], [8.404, 7.239, 6.115], [9.048, 3.861, 15.376], [5.014, 1.647, 7.084], [6.628, 1.144, 13.737], [9.636, 2.724, 11.958], [6.356, 9.006, 6.011], [0.539, 3.223, 7.806], [4.599, 8.04, 7.81], [5.729, 2.199, 11.017], [9.045, 4.447, 10.129], [6.562, 6.66, 13.786], [5.016, 5.669, 5.761], [3.93, 6.607, 8.236], [5.696, 9.166, 13.335], [1.248, 7.387, 9.093], [2.713, 4.966, 11.519], [9.648, 1.973, 6.077], [4.716, 5.544, 7.339], [0.771, 0.619, 10.477], [10.43, 6.488, 8.794], [6.643, 5.344, 5.677], [5.637, 10.237, 8.6], [2.336, 6.854, 7.994], [2.965, 3.714, 7.22], [6.07, 1.26, 8.231], [7.19, 2.761, 11.289], [6.892, 5.067, 13.701], [10.417, 3.417, 6.288], [4.815, 8.59, 6.281], [8.437, 8.382, 11.209], [9.85, 0.458, 8.32], [9.273, 9.418, 10.288], [5.544, 4.231, 13.866], [2.042, 2.493, 12.261], [1.868, 7.204, 10.576], [3.967, 4.629, 5.014], [7.546, 1.38, 7.584], [0.984, 8.976, 8.886], [5.408, 0.248, 13.122], [3.644, 0.997, 6.496], [3.87, 9.921, 6.066], [9.304, 4.615, 6.057], [4.49, 3.124, 11.426], [1.226, 3.705, 5.305], [9.01, 5.87, 9.368], [8.469, 3.705, 11.467], [8.76, 9.914, 6.238], [3.258, 1.998, 5.249], [10.504, 10.107, 9.511], [3.92, 0.464, 13.615], [5.736, 2.234, 9.401], [7.774, 4.88, 15.049], [8.842, 8.6, 12.712], [2.073, 2.758, 8.172], [3.257, 3.075, 15.035], [3.921, 9.824, 22.256], [9.211, 4.464, 18.848], [9.083, 8.531, 20.394], [2.168, 8.71, 22.541], [0.692, 9.952, 15.721], [9.211, 11.13, 20.328], [3.99, 3.23, 18.409], [3.425, 5.909, 18.803], [9.191, 3.154, 20.396], [7.427, 3.254, 18.527], [10.358, 4.23, 14.554], [3.899, 1.919, 19.983], [4.057, 7.425, 19.985], [5.686, 3.234, 20.428], [10.919, 0.796, 23.644], [9.168, 4.894, 24.07], [5.667, 4.894, 24.078], [2.116, 8.106, 20.341], [9.17, 2.088, 24.019], [2.171, 10.148, 24.068], [5.744, 8.5, 20.421], [7.471, 8.38, 18.164], [0.625, 5.696, 18.618], [10.918, 9.824, 22.255], [9.167, 10.146, 24.07], [5.668, 7.337, 24.02], [3.92, 6.044, 23.646], [10.916, 2.047, 22.06], [3.921, 0.793, 23.647], [2.166, 7.338, 24.013], [9.108, 6.002, 20.168], [2.165, 2.09, 24.017], [10.99, 1.712, 19.898], [10.76, 7.264, 19.898], [10.97, 3.121, 18.439], [7.419, 0.794, 23.646], [3.921, 4.574, 22.255], [9.167, 3.458, 22.544], [7.758, 10.934, 18.37], [7.415, 4.575, 22.257], [3.92, 2.047, 22.064], [5.669, 10.145, 24.074], [2.19, 4.282, 18.5], [7.413, 7.298, 22.064], [4.044, 8.377, 18.207], [7.416, 9.826, 22.254], [2.202, 3.349, 20.403], [10.918, 7.296, 22.06], [9.167, 8.709, 22.544], [7.417, 6.043, 23.648], [1.599, 9.557, 17.436], [5.666, 6.003, 19.974], [9.669, 9.376, 14.506], [5.312, 7.962, 15.844], [3.732, 6.853, 16.847], [2.171, 4.896, 24.07], [3.92, 7.297, 22.063], [5.672, 2.088, 24.022], [2.296, 0.776, 19.797], [9.17, 7.335, 24.014], [5.761, 4.452, 18.685], [7.371, 7.201, 19.855], [10.92, 4.572, 22.255], [5.669, 8.707, 22.545], [2.17, 3.458, 22.543], [10.92, 6.044, 23.643], [2.524, 5.013, 16.593], [7.396, 1.765, 19.901], [9.4, 4.567, 16.812], [5.668, 3.457, 22.547], [7.417, 2.049, 22.062], [5.669, 10.028, 17.687], [7.407, 6.962, 16.325], [7.916, 4.833, 12.479], [10.666, 10.853, 18.323], [8.423, 2.373, 15.316], [5.505, 0.812, 19.574], [6.111, 1.174, 16.276], [0.494, 1.542, 12.035], [1.996, 7.732, 16.521], [5.238, 5.177, 16.745], [3.097, 10.678, 16.842], [4.218, 4.475, 15.213], [9.451, 7.599, 15.378], [8.177, 10.268, 15.324], [9.148, 9.881, 18.908], [4.999, 7.59, 13.915], [0.315, 0.396, 13.362], [0.55, 5.974, 15.953], [7.481, 5.745, 18.271], [2.363, 1.07, 14.919], [3.756, 6.275, 14.741], [10.455, 8.395, 18.303]]}, "notes_on_the_results": {"known_limit": "Where our DFT code holds a lanthanide's 4f shell in the core, it uses pslibrary's PAW files with an added f projector. That projector was set by agreement with VASP, so a repeat in VASP isn't wholly independent. "}, "run_times": ["melt and quench of 2 cells with the learned potential PET-MAD, 64 runs (166 atoms): 2,433 to 7,972 s each on 4 vCPUs (AMD EPYC, Intel Xeon).", "r²SCAN relaxation in our DFT code, 128 runs (166 atoms): 126 to 1,040 s each on 16 vCPUs (AMD EPYC, Intel Xeon).", "HSE06 single point in our DFT code, 4 runs (166 atoms): 474 to 921 s each on 16 vCPUs (AMD EPYC)."]}